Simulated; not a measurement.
{"material": "monolayer GaTe on Pb(111)", "family": "contacts to monolayer semiconductors", "design": {"channel": "GaTe", "contact": "Pb", "face": null}, "system": "monolayer GaTe on Pb(111)", "channel": "GaTe", "contact": "Pb", "contact_structure": "fcc", "contact_face": "(111)", "method": "One unstrained sheet on a slab of the contact, relaxed in r²SCAN+rVV10 by our DFT code, with 0.1 eV of Gaussian smearing, from a structure that the learned potential PET-MAD had chosen and relaxed. The free sheet's HSE06 band edges, with spin–orbit shifts from r²SCAN in VASP, are placed by the electrostatic potential at the sheet's innermost atoms. The values are the cells' weighted mean.", "check_against_measurements": {"summary": "Against published spectra of 18 monolayers on clean conductors (such as those of Bruix et al.), hole barriers were 0.20 eV off (root mean square, and 0.64 at worst), and the change from one channel to another 0.13 eV off, while three monolayer transistors' electron barriers (Xing et al. and Liu et al.) were 0.16 to 0.63 eV under the calculated ones. The change from one contact to another is much less sure: in those spectra it was 0.23 eV off, no better than predicting no change (0.20), and in devices, mostly of thicker flakes that were calculated as one sheet, it was 0.34 eV off against 0.42, a gain that rests on one laboratory's series, with only 5 of 14 large calculated changes measured at half their size or more. One more measured contact gave no result, as its relaxation didn't settle. A later comparison, with one spectrum each of MoSSe, WSSe, PtTe₂, phosphorene, arsenene and PbI₂ (such as that of Sakano et al.), was worse: their hole barriers were 0.38 eV off (0.73 for phosphorene), and a change of channel 0.41 eV, against 0.73 for predicting none. Beyond those, only the dichalcogenides of Mo and W, PtSe₂, InSe and GaSe were compared. The other properties, the metallic compounds and most of the other contacts weren't.", "properties": {"electron barrier": {"bar": "missed, with an error of 0.23 eV in a change of contact in spectra, against 0.20 for predicting no change, though it met the bar in devices and, over all the spectra, for a change of channel", "least_change_taken_as_resolved": "0.45 eV"}, "hole barrier": {"bar": "missed, with an error of 0.23 eV in a change of contact in spectra, against 0.20 for predicting no change, though it met the bar in devices and, over all the spectra, for a change of channel", "least_change_taken_as_resolved": "0.45 eV"}}, "failed": {"a barrier's change between two contacts, against spectra": "an error in a change of 0.23 eV, against a bar of 0.40 and 0.20 for predicting no change, though it beat that against devices"}}, "limits": "This is an ideal, clean and static contact to an undoped sheet, unlike a metal that is evaporated straight onto one. The free sheet's edges are moved rigidly, which leaves out the contact's screening of the gap and the mixing of their states. Barriers read from transistors can be far lower. Only pure Fe, Co and Ni have spin, and no charge density wave is looked for, though a contact's free top layer can relax into one. The sheet can shift one thin slab's work function by up to about 0.3 eV.", "definitions": "The electron barrier is the sheet's conduction edge less the Fermi level, and the hole barrier the Fermi level less its valence edge. The spacing is between the two facing planes of atoms. The work of separation parts the two without letting either relax.", "free_sheet": {"structure": "GaSe type", "lattice_A": [4.064, 4.064], "ionisation_energy_eV": 5.626, "electron_affinity_eV": 3.504}, "values": {"electron_barrier_eV": 0.43, "hole_barrier_eV": 1.692, "work_function_of_slab_underside_eV": 3.849, "vacuum_level_change_on_adding_sheet_eV": 0.095, "rigid_work_of_separation_J_per_m2": 0.329, "spacing_between_outer_planes_A": 3.512}, "cells": [{"contact_thickness": "4 planes", "contact_strains": [0.0047, 0.0047], "area_A2": 42.91, "weight": 0.5, "values": {"electron_barrier_eV": 0.488, "hole_barrier_eV": 1.634, "work_function_of_slab_underside_eV": 4.004, "vacuum_level_change_on_adding_sheet_eV": -0.004, "rigid_work_of_separation_J_per_m2": 0.283, "spacing_between_outer_planes_A": 3.632}, "largest_force_eV_per_A": 0.018, "structure_from_learned_potential": {"cell_A": [[-0.0, 7.039, 0.0], [-6.096, -3.519, 0.0], [0.0, 0.0, 31.056]], "symbols": ["Ga", "Ga", "Te", "Te", "Ga", "Ga", "Te", "Te", "Ga", "Ga", "Te", "Te", "Pb", "Pb", "Pb", "Pb", "Pb", "Pb", "Pb", "Pb", "Pb", "Pb", "Pb", "Pb", "Pb", "Pb", "Pb", "Pb"], "positions_A": [[-8.053, 2.412, 22.785], [-8.057, 2.404, 20.359], [-8.056, 4.756, 24.055], [-8.054, 4.75, 19.075], [-3.993, 2.41, 22.788], [-3.992, 2.4, 20.363], [-3.99, 4.757, 24.052], [-3.994, 4.749, 19.08], [-6.025, 5.93, 22.79], [-6.027, 5.927, 20.363], [-6.024, 8.276, 24.056], [-6.023, 8.27, 19.074], [0.015, 3.482, 15.544], [-3.08, 1.788, 15.543], [0.004, 0.004, 15.557], [-3.004, -1.734, 15.546], [-5.08, 1.76, 12.801], [-2.032, 3.519, 12.801], [-5.08, -1.76, 12.801], [-2.032, 0.0, 12.801], [-4.064, 3.519, 9.728], [-1.016, 5.279, 9.728], [-4.064, 0.0, 9.728], [-1.016, 1.76, 9.728], [-3.048, -1.76, 7.0], [0.0, 0.0, 7.0], [-3.048, 1.76, 7.0], [0.0, 3.519, 7.0]]}, "structure_after_dft": {"cell_A": [[-0.0, 7.039, 0.0], [-6.096, -3.519, 0.0], [0.0, 0.0, 31.056]], "symbols": ["Ga", "Ga", "Te", "Te", "Ga", "Ga", "Te", "Te", "Ga", "Ga", "Te", "Te", "Pb", "Pb", "Pb", "Pb", "Pb", "Pb", "Pb", "Pb", "Pb", "Pb", "Pb", "Pb", "Pb", "Pb", "Pb", "Pb"], "positions_A": [[-8.055, 2.406, 22.801], [-8.056, 2.404, 20.372], [-8.057, 4.752, 24.061], [-8.056, 4.751, 19.101], [-3.993, 2.406, 22.802], [-3.991, 2.404, 20.373], [-3.993, 4.753, 24.059], [-3.995, 4.752, 19.106], [-6.026, 5.926, 22.802], [-6.028, 5.929, 20.373], [-6.024, 8.272, 24.062], [-6.024, 8.273, 19.099], [-0.005, 3.472, 15.468], [-3.09, 1.78, 15.47], [0.004, 0.003, 15.47], [-3.005, -1.736, 15.472], [-5.08, 1.76, 12.723], [-2.032, 3.519, 12.723], [-5.08, -1.76, 12.723], [-2.032, 0.0, 12.723], [-4.064, 3.519, 9.792], [-1.016, 5.279, 9.792], [-4.064, 0.0, 9.792], [-1.016, 1.76, 9.792], [-3.048, -1.76, 7.051], [0.0, 0.0, 7.051], [-3.048, 1.76, 7.051], [0.0, 3.519, 7.051]]}}, {"contact_thickness": "5 planes", "contact_strains": [0.0047, 0.0047], "area_A2": 42.91, "weight": 0.5, "values": {"electron_barrier_eV": 0.372, "hole_barrier_eV": 1.75, "work_function_of_slab_underside_eV": 3.694, "vacuum_level_change_on_adding_sheet_eV": 0.195, "rigid_work_of_separation_J_per_m2": 0.374, "spacing_between_outer_planes_A": 3.392}, "largest_force_eV_per_A": 0.004, "structure_from_learned_potential": {"cell_A": [[-0.0, 7.039, 0.0], [-6.096, -3.519, 0.0], [0.0, 0.0, 33.827]], "symbols": ["Ga", "Ga", "Te", "Te", "Ga", "Ga", "Te", "Te", "Ga", "Ga", "Te", "Te", "Pb", "Pb", "Pb", "Pb", "Pb", "Pb", "Pb", "Pb", "Pb", "Pb", "Pb", "Pb", "Pb", "Pb", "Pb", "Pb", "Pb", "Pb", "Pb", "Pb"], "positions_A": [[-4.059, 5.831, 25.56], [-4.055, 5.826, 23.133], [-4.058, 8.175, 26.827], [-4.057, 8.172, 21.844], [0.005, 5.826, 25.559], [0.006, 5.826, 23.134], [0.005, 8.174, 26.823], [0.007, 8.173, 21.85], [-2.027, 9.35, 25.56], [-2.031, 9.346, 23.133], [-2.028, 11.695, 26.827], [-2.024, 11.691, 21.844], [0.002, 3.507, 18.397], [-3.006, 1.767, 18.37], [0.01, -0.054, 18.378], [-3.083, -1.75, 18.371], [-5.08, 1.76, 15.606], [-2.032, 3.519, 15.606], [-5.08, -1.76, 15.606], [-2.032, 0.0, 15.606], [-4.064, 3.519, 12.695], [-1.016, 5.279, 12.695], [-4.064, 0.0, 12.695], [-1.016, 1.76, 12.695], [-3.048, -1.76, 9.743], [0.0, 0.0, 9.743], [-3.048, 1.76, 9.743], [0.0, 3.519, 9.743], [-2.032, 0.0, 7.0], [-5.08, -1.76, 7.0], [-2.032, 3.519, 7.0], [-5.08, 1.76, 7.0]]}, "structure_after_dft": {"cell_A": [[-0.0, 7.039, 0.0], [-6.096, -3.519, 0.0], [0.0, 0.0, 33.827]], "symbols": ["Ga", "Ga", "Te", "Te", "Ga", "Ga", "Te", "Te", "Ga", "Ga", "Te", "Te", "Pb", "Pb", "Pb", "Pb", "Pb", "Pb", "Pb", "Pb", "Pb", "Pb", "Pb", "Pb", "Pb", "Pb", "Pb", "Pb", "Pb", "Pb", "Pb", "Pb"], "positions_A": [[-4.058, 5.827, 25.449], [-4.052, 5.825, 23.014], [-4.06, 8.173, 26.709], [-4.064, 8.172, 21.732], [0.003, 5.826, 25.448], [0.003, 5.831, 23.014], [0.005, 8.173, 26.707], [0.006, 8.177, 21.735], [-2.028, 9.345, 25.449], [-2.033, 9.343, 23.015], [-2.028, 11.691, 26.71], [-2.025, 11.688, 21.731], [0.0, 3.516, 18.355], [-2.989, 1.799, 18.336], [0.002, -0.072, 18.337], [-3.108, -1.724, 18.335], [-5.08, 1.76, 15.598], [-2.032, 3.519, 15.598], [-5.08, -1.76, 15.598], [-2.032, 0.0, 15.598], [-4.064, 3.519, 12.766], [-1.016, 5.279, 12.766], [-4.064, 0.0, 12.766], [-1.016, 1.76, 12.766], [-3.048, -1.76, 9.888], [0.0, 0.0, 9.888], [-3.048, 1.76, 9.888], [0.0, 3.519, 9.888], [-2.032, 0.0, 7.184], [-5.08, -1.76, 7.184], [-2.032, 3.519, 7.184], [-5.08, 1.76, 7.184]]}}], "run_times": ["starting structure from the learned potential PET-MAD, 2 runs (28 to 32 atoms): 22 to 30 s each on 16 vCPUs (AMD EPYC).", "r²SCAN+rVV10 relaxation in our DFT code, 2 runs (28 to 32 atoms): 154 to 168 s each on 16 vCPUs (Intel Xeon).", "r²SCAN+rVV10 single point in our DFT code, 2 runs (28 to 32 atoms): 105 to 117 s each on 16 vCPUs (AMD EPYC).", "r²SCAN+rVV10 single points on the whole and its two parts in our DFT code, 2 runs (28 to 32 atoms): 65 to 76 s each on 16 vCPUs (AMD EPYC)."]}